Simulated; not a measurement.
{"formula": "C8H8Cu2N8", "space_group": "P2_1/c", "property": "Bader charges", "method": {"name": "r²SCAN+rVV10, with Bader's analysis of the density", "program": "our DFT code", "known_error": "In our tests on over 100 crystals, our DFT code's and VASP's mean charges of an element differed by 0.01 e in the median, and by about 0.3 e at most, in perchlorates, where our DFT code's match a calculation with all the electrons."}, "notes": ["Sites are numbered by element in the order of the structure's list, and are given only where an element's atoms differ by 0.05 e or more.", "A Bader charge is not an oxidation state: in a salt it's usually smaller, and in an alloy it also counts how the atoms share the space.", "Our own script averages the atoms' charges, and gives any maximum of the density on a bond between two like atoms of a non-metal or metalloid to those atoms.", "The remaining notes are on the crystal's structure and ground state.", "The gap in r²SCAN+rVV10 is typically 20 to 30% too narrow, by our tests."], "structure": {"cell": {"a": 5.961, "b": 12.711, "c": 8.429, "beta": 118.93}, "sites": [["Cu", "4e", 0.038, 0.1526, 0.4962], ["C", "4e", 0.0302, 0.0286, 0.0878], ["C", "4e", 0.0597, 0.2461, 0.3364], ["C", "4e", 0.4382, 0.5622, 0.8049], ["C", "4e", 0.479, 0.1013, 0.2545], ["N", "4e", 0.0555, 0.2013, 0.7207], ["N", "4e", 0.2914, 0.5657, 0.1319], ["N", "4e", 0.304, 0.0234, 0.2118], ["N", "4e", 0.3176, 0.0388, 0.6004], ["H", "4e", 0.0227, 0.6115, 0.4368], ["H", "4e", 0.0694, 0.0083, 0.8468], ["H", "4e", 0.3504, 0.637, 0.8017], ["H", "4e", 0.4294, 0.1803, 0.202]], "relaxed_in": "r²SCAN+rVV10", "starting_structure": "a measured one from the Crystallography Open Database"}, "values": {"mean_charges_e": {"Cu": 0.76, "C": 0.8, "N": -1.12, "H": 0.13}, "charges_of_unlike_sites_e": {"C1": 0.35, "C2": 0.71, "C3": 1.07, "C4": 1.07, "N1": -1.52, "N2": -0.81, "N3": -1.35, "N4": -0.81, "H1": 0.1, "H2": 0.09, "H3": 0.18, "H4": 0.17}, "mean_basin_volumes_Å3": {"Cu": 13.8, "C": 9.8, "N": 13.8, "H": 5.9}}, "ground_state": {"method": "r²SCAN+rVV10", "program": "our DFT code", "energy_above_hull_meV_per_atom": 247, "magnetic_order": "none"}, "notes_on_the_results": {"notes": ["The basins leave out 6% of the cell, where the density is under 0.001 electrons per bohr³."]}, "run_times": {"this_property": ["Our DFT code, r²SCAN+rVV10 single point with Bader charges (52 atoms, 90 k-points): 49 s on 16 vCPUs (AMD EPYC)."]}}